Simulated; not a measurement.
{"property": "core-level binding energies and their shifts (XPS)", "surface": "Si(100)-(2×1), with one H on each dimer atom", "species": "What this step leaves on the surface.", "step": "Ligand exchange on a hydrogen-ended face, on Si(100)-(2×1), with one H on each dimer atom: AlCl₃ monomer binds at Si–H and loses Cl as HCl", "equation": "Si–H* + AlCl₃ → Si–AlCl₂* + HCl", "notation": "A star marks what is bound to the surface. AlCl₃ arrives as a monomer. Such compounds can form dimers or chains, and the energies leave out what it takes to part those.", "molecules": ["AlCl₃, aluminium trichloride", "HCl, hydrogen chloride"], "structure_from": "r²SCAN+rVV10 in our DFT code relaxed it, after a search with a learned potential. In that functional the step's energy is +0.99 eV, where a negative one is downhill. That doesn't show that the step occurs, and the product may have lower forms.", "series": ["Core levels after a step on several surfaces: AlCl₃ monomer binds at X–H and loses Cl as HCl, changing the surface", "Core levels after a step on Si(100)-(2×1), with one H on each dimer atom: MCl₃ binds at Si–H and loses Cl as HCl, changing the central atom M", "Core levels after a step on Si(100)-(2×1), with one H on each dimer atom: AlL₃ binds at Si–H and loses L as HL, changing the ligand L", "Core levels after a step on Si(100)-(2×1), with one H on each dimer atom: a precursor of Al binds at Si–H and loses Cl as HCl, changing the rest of the precursor"], "slab": "The slab was cut from the bulk crystal, with 7 atomic layers and an H-capped back. The lowest 2 layers and their H are held. Here its cell has 56 Si, 23 H, Al and 2 Cl in all, on 1.18 nm², which makes 0.85 of the added species per nm². This is the flat monohydride, whereas a wafer that was last cleaned in HF is rougher and richer in H.", "definition": "A binding energy is the energy that takes one electron out of that atom's core shell, with the other electrons relaxed and the nuclei held, as in the main line of an X-ray photoelectron spectrum (XPS). It counts from the clean face's vacuum level, with the substrate's own lines held where they are on the clean face, as spectra are aligned in practice. A measured spectrum counts from the sample's Fermi level, and so lies several eV lower, so it's the distances between the lines here, the substrate's included, that compare with one. A shift is this line less the other, so that a positive one is a higher binding energy. Its initial-state part is the change in the depth of the shell's Kohn–Sham level without a hole, and its final-state part is the rest, which is negative where the hole is better screened. Satellites, multiplets and vibrations are left out.", "method": "Plane-wave PAW DFT in VASP 6.6.1, in r²SCAN, HSE06 and PBEsol, all on that one structure, with a cutoff of 450 eV, real-space projectors, Gaussian smearing of 0.05 eV, a shifted 2×2 mesh, and the Coulomb kernel cut off across the vacuum. The PAW files are Si_GW, H, Al_GW and Cl_GW. Each energy is the difference of two self-consistent total energies, with and without the hole (ΔSCF). The hole is spherical and has no spin, and the rest of the core is frozen. The runs have no spin. The electron leaves the slab. Our own classical correction turns the thin slab, with a hole in every cell, into a thick solid with one hole. It treats the hole as a charge in a layered dielectric (after Komsa and Pasquarello, Phys. Rev. Lett. 110, 095505, 2013), whose permittivity is the slab's own answer to a field in r²SCAN. With a hole the bands' fillings are held, with few or no empty bands, so VASP's warnings of too few bands and of their order are expected. The energy is minimised until a step gains under 3 meV, or for at most 16 steps (twice, if those still gain over 30), in PBEsol from the ground state's orbitals, and then in each other functional from the last one's. That aims at the state which grows out of the ground state, though where the hole pulls an empty level down, electrons can drift into it. HSE06 took one point of that mesh, plus r²SCAN's change from there to the whole mesh. Charges are Bader's, from critic2, and count the hole's own. They're only a rough guide to a shift, since a hole makes its atom's basin swell, and the border between two atoms of one element moves easily. So a species' gain of Bader electrons overstates what the hole draws from the slab, most of all where its atom is bonded to the surface. A bond here is a distance within about 0.4 Å of the sum of two covalent radii. For H that is 0.3 Å, so a line's fragment may be named without an H that bridges to the surface.", "scale": "The calculation gives only differences, so each functional is made to match one measured line of each element, which no shift depends on: Al 2p3/2 at 72.7 eV from the Fermi level in aluminium (as given by Preobrajenski et al., 2021), with HSE06 made to match r²SCAN on AlCl3 gas instead; Cl 2p3/2 at 207.39 eV in HCl gas (as given by Beach, 1985); Si 2p3/2 at 107.1 eV in SiH4 gas (our estimate from the 107.3 eV that Ozaki et al., 2016 give for Si 2p, which we take for the doublet's centre). ", "known_errors": "Our lab check was on bare and ended faces of Si, Ge, diamond and SiC, small organic molecules on Si and Ge, and bare III–V faces. r²SCAN missed 31 measured shifts between two lines of one element in one sample by 0.12 eV on average, or 25% of their mean size (HSE06 by 0.12 eV and PBEsol by 0.14 eV), and by 0.6 at most, and had the right sign in 24 of the 25 of 0.2 eV or more. It missed 6 distances between lines of unlike elements by 0.17 eV on average, or 0.06% (HSE06 by 0.16 eV and PBEsol by 0.24 eV), and by 0.3 at most. In a change of those from one species or surface to another it missed by 0.23 eV, or 25% of the changes' mean size. That met our own marks. It had no case like this one, with such a species on this sort of substrate, so these values' errors may be larger. The scale of Al is set in a metallic crystal, and carries over to other materials less well. On such scales r²SCAN's binding energies of gases were off from measurements by -0.1 to +0.1 eV for Sn, -1.2 to -0.3 eV for Ti, -1.1 to -0.3 eV for Cr, +0.3 to +0.4 eV for Fe and +0.2 to +0.9 eV for Co (at most 0.3%), and no other element was tested. A distance between such a line and another element's has that error too, and shifts between like compounds should be surer. On the molecules by which we chose the PAW files, r²SCAN's shifts differed on average from those of all-electron PySCF, whose whole core relaxes, by 0.15 eV for Al (6%; 6 molecules; 0.09 eV in the final-state part alone), 0.09 eV for Cl (3%; 7 molecules; 0.03 eV in the final-state part alone) and 0.18 eV for Si (7%; 6 molecules; 0.11 eV in the final-state part alone). In tests on a few insulators and semiconductors, a line moved by 0.03 eV on average and 0.16 at most with the holes twice as far apart, at the same coverage (21 holes, in PBEsol); by 0.03 eV on average and 0.10 at most with a thicker slab (9 holes, in PBEsol); by 0.01 eV on average and 0.08 at most with a finer k-mesh (15 holes, in PBEsol); by 0.03 eV on average and 0.13 at most with a cutoff of 600 eV and exact projectors (9 holes, in r²SCAN). No shift of a surface species from a free molecule was checked against measurements, and such a one also has the error of the face's vacuum level. The lines are for this coverage, and include the field of the species in the other cells. In three PBEsol tests outside metals, a quarter of the coverage moved a line by 0.14 to 0.37 eV, or 14 to 27% of the species' change to the vacuum level. A line also depends on its structure: bonds 0.02 Å shorter moved one molecule's Hf 4f by 0.22 eV.", "substrate": {"about": "Its own lines are of a hole on one atom near the clean slab's middle, which is only 4 Å under its outermost atoms, moved by their initial-state shifts to the mean of that element's atoms there.", "binding_energy_eV": {"Si 2p3/2": {"r²SCAN": 103.85, "HSE06": 103.91, "PBEsol": 103.99}}, "standard_deviation_of_those_atoms'_levels_in_r²SCAN_eV": {"Si": 0.17}, "electronic_permittivity_in_the_slab's_middle_in_r²SCAN": 11.2, "change_of_the_vacuum_level_from_the_clean_face's_in_r²SCAN_eV": 0.36}, "lines": [{"line": "Al 2p3/2", "atom": "Al1", "which_is": "Al in AlCl2, bonded to 2 Cl, and to Si of the surface", "atoms_like_it_with_itself": 1, "bond_lengths_ang": {"Cl": [2.09, 2.09], "surface Si": [2.41]}, "height_over_the_clean_face's_outermost_heavy_atom_ang": 2.2, "binding_energy_eV": {"r²SCAN": 79.38, "HSE06": 79.42, "PBEsol": 79.19}, "shifts": [{"from": "free AlCl3's Al bonded to 3 Cl", "eV": {"r²SCAN": -3.26, "HSE06": -3.22, "PBEsol": -3.22}, "initial-state_part_in_r²SCAN_eV": -0.94, "final-state_part_in_r²SCAN_eV": -2.32}], "in_r²SCAN": {"bader_charge_without_and_with_the_hole_e": [2.12, 1.34], "species'_gain_of_bader_electrons_with_the_hole": 1.33, "correction_for_the_hole's_images_already_included_eV": 2.74}}, {"line": "Cl 2p3/2", "atom": "Cl2", "which_is": "Cl in AlCl2, bonded to Al", "atoms_like_it_with_itself": 2, "bond_lengths_ang": {"Al": [2.09]}, "height_over_the_clean_face's_outermost_heavy_atom_ang": 3.6, "binding_energy_eV": {"r²SCAN": 204.25, "HSE06": 204.22, "PBEsol": 204.2}, "shifts": [{"from": "free AlCl3's Cl bonded to Al", "eV": {"r²SCAN": -2.18, "HSE06": -2.21, "PBEsol": -2.25}, "initial-state_part_in_r²SCAN_eV": -0.54, "final-state_part_in_r²SCAN_eV": -1.64}], "in_r²SCAN": {"bader_charge_without_and_with_the_hole_e": [-0.8, 0.01], "species'_gain_of_bader_electrons_with_the_hole": 0.36, "correction_for_the_hole's_images_already_included_eV": 3.09}}, {"line": "Si 2p3/2", "atom": "Si3", "which_is": "surface Si bonded to 3 Si, and to Al of the species", "atoms_like_it_with_itself": 1, "bond_lengths_ang": {"Si": [2.36, 2.36, 2.41], "species Al": [2.41]}, "height_over_the_clean_face's_outermost_heavy_atom_ang": 0.0, "binding_energy_eV": {"r²SCAN": 103.88, "HSE06": 103.97, "PBEsol": 104.04}, "shifts": [{"from": "the substrate's own line", "eV": {"r²SCAN": 0.03, "HSE06": 0.06, "PBEsol": 0.05}, "initial-state_part_in_r²SCAN_eV": -0.07, "final-state_part_in_r²SCAN_eV": 0.1}], "in_r²SCAN": {"bader_charge_without_and_with_the_hole_e": [-0.53, -1.62], "correction_for_the_hole's_images_already_included_eV": 2.47}}], "agreement_of_the_functionals": {"shifts_whose_sign_they_agree_on": 2, "shifts_whose_sign_they_disagree_on": 0, "other_shifts_within_0.1_eV_of_zero_in_one_or_more": 1, "their_mean_span": "0.05 eV, or 3% of the shifts' mean size"}, "clean_face's_top_atoms'_binding_energies_in_r²SCAN_eV": ["Si bonded to H and 3 Si, 0.0 Å deep: 104.12", "Si bonded to 4 Si, 1.2 Å deep: 103.87"], "structure": {"about": "In Å, with z along the outward normal. The atoms with lines are numbered, and the rest of the species and the slab's nearest atoms follow.", "cell_ang": [[10.872, 0.0, 0.0], [0.0, 10.872, 0.0], [0.0, 0.0, 23.0]], "atoms": ["Al1 0.00 0.00 0.00", "Cl2 1.38 0.66 1.43", "Si3 0.67 -0.65 -2.22", "Cl -2.02 -0.04 0.55", "Si -1.11 -1.58 -3.44", "Si 1.62 1.14 -3.43", "Si 2.39 -2.35 -2.21", "H -2.66 2.73 -0.81", "H 2.76 -2.72 -0.81", "H -2.41 -2.99 -0.81", "H 3.02 2.47 -0.81", "Si 0.18 -2.86 -4.93", "Si 2.90 -0.14 -4.92"]}, "run_times": ["the ground state of a slab in VASP, in PBEsol and then r²SCAN, with its answer to a field (82 atoms): 329 s on 16 vCPUs (Intel Xeon).", "the ground state of a slab in VASP, in PBEsol and then r²SCAN and then HSE06 (82 atoms): 458 s on 16 vCPUs (AMD EPYC).", "a core hole of a slab in VASP, in PBEsol and then r²SCAN, 3 runs (82 atoms): 170 to 213 s each on 16 vCPUs (AMD EPYC, Intel Xeon).", "a core hole of a slab in VASP, in PBEsol and then r²SCAN and then HSE06, 3 runs (82 atoms): 287 to 336 s each on 16 vCPUs (AMD EPYC, Intel Xeon)."]}